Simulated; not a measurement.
{"series": "One O atom in each repeat of the asymmetric 52.2° boundary (3 -4 0)/(2 -11 10) (Σ75) of Rh (fcc)", "what_changes": "its site, of which the three lowest are chosen and the rest sampled", "about": "These values are gathered from the members' own records, and the series may have further members that aren't given here. A pair of members is compared in the methods that have both. The methods disagree on it if two put it in opposite orders, each by more than any stated margin, and it's otherwise too close to tell if one is within that margin. Signs are counted likewise. A percentage is null where the mean size is within the margin. Agreement between methods doesn't show that they're right.", "quantities": [{"quantity": "the added specific resistance at 300 K, in fΩ m²", "methods_and_checks": ["Plane-wave DFT, of one flat boundary in a small repeat, which r²SCAN relaxed from learned potentials' proposals. Clean, it has about 0.41 fΩ m² in r²SCAN. A resistance is from the Landauer transmission, and leaves out the perfect crystals' ballistic one. We found no usable measurement of what a known amount of an impurity adds to a boundary's resistance. On elemental metals' clean boundaries this method missed its lab check, as in earlier studies, since real polycrystals resisted up to several times as much. These energies haven't been compared with measurements."], "members": [{"member": "number 1 of a learned potential's 164 sites", "r²SCAN": 0.012, "PBEsol": 0.01, "LAK": 0.015}, {"member": "number 2 of a learned potential's 164 sites", "note": "The host has changed its form, which the added resistance includes. With the guests taken out again, r²SCAN relaxes it to 0.35 eV a repeat above the clean form, where it has 0.426 fΩ m² against the clean form's 0.414.", "r²SCAN": 0.012, "PBEsol": 0.01, "LAK": 0.014}, {"member": "number 3 of a learned potential's 164 sites", "r²SCAN": 0.002, "PBEsol": -0.002, "LAK": 0.006}, {"member": "number 20 of a learned potential's 164 sites", "note": "The host has changed its form, which the added resistance includes. With the guests taken out again, r²SCAN relaxes it to 0.35 eV a repeat above the clean form, where it has 0.426 fΩ m² against the clean form's 0.414.", "r²SCAN": 0.006, "PBEsol": 0.002, "LAK": 0.009}, {"member": "number 52 of a learned potential's 164 sites", "note": "The host has changed its form, which the added resistance includes. With the guests taken out again, r²SCAN relaxes it to 1.28 eV a repeat above the clean form, where it has 0.421 fΩ m² against the clean form's 0.414.", "r²SCAN": 0.002, "PBEsol": 0.0, "LAK": 0.005}, {"member": "number 84 of a learned potential's 164 sites", "r²SCAN": 0.037, "PBEsol": 0.035, "LAK": 0.039}, {"member": "number 116 of a learned potential's 164 sites", "r²SCAN": 0.038, "PBEsol": 0.037, "LAK": 0.04}, {"member": "number 148 of a learned potential's 164 sites", "r²SCAN": 0.038, "PBEsol": 0.035, "LAK": 0.041}], "agreement": {"margin": 0.006, "all methods": {"on_each_member's_sign": {"agree": 5, "disagree": 0, "too_close_to_tell": 3}, "on_each_pair's_order": {"agree": 19, "disagree": 0, "too_close_to_tell": 9}}, "PBEsol against r²SCAN": {"on_each_member's_sign": {"agree": 5, "disagree": 0, "too_close_to_tell": 3}, "on_each_pair's_order": {"agree": 19, "disagree": 0, "too_close_to_tell": 9}, "mean_difference": -0.0025, "mean_absolute_difference_as_percent_of_the_mean_size": 13.6, "mean_absolute_difference_in_changes_between_members_as_percent_of_their_mean_size": 6.5}, "LAK against r²SCAN": {"on_each_member's_sign": {"agree": 5, "disagree": 0, "too_close_to_tell": 3}, "on_each_pair's_order": {"agree": 19, "disagree": 0, "too_close_to_tell": 9}, "mean_difference": 0.00275, "mean_absolute_difference_as_percent_of_the_mean_size": 15.0, "mean_absolute_difference_in_changes_between_members_as_percent_of_their_mean_size": 4.2}}}, {"quantity": "the segregation energy from the bulk, in eV for each guest, which favours the boundary if negative", "methods_and_checks": ["Plane-wave DFT, of one flat boundary in a small repeat, which r²SCAN relaxed from learned potentials' proposals. Clean, it has about 0.41 fΩ m² in r²SCAN. A resistance is from the Landauer transmission, and leaves out the perfect crystals' ballistic one. We found no usable measurement of what a known amount of an impurity adds to a boundary's resistance. On elemental metals' clean boundaries this method missed its lab check, as in earlier studies, since real polycrystals resisted up to several times as much. These energies haven't been compared with measurements."], "members": [{"member": "number 1 of a learned potential's 164 sites", "r²SCAN": -1.85, "PBEsol": -2.03, "RPBE": -1.72}, {"member": "number 2 of a learned potential's 164 sites", "note": "The host has changed its form, which the added resistance includes. With the guests taken out again, r²SCAN relaxes it to 0.35 eV a repeat above the clean form, where it has 0.426 fΩ m² against the clean form's 0.414.", "r²SCAN": -1.7, "PBEsol": -1.88, "RPBE": -1.62}, {"member": "number 3 of a learned potential's 164 sites", "r²SCAN": -1.5, "PBEsol": -1.74, "RPBE": -1.43}, {"member": "number 20 of a learned potential's 164 sites", "note": "The host has changed its form, which the added resistance includes. With the guests taken out again, r²SCAN relaxes it to 0.35 eV a repeat above the clean form, where it has 0.426 fΩ m² against the clean form's 0.414.", "r²SCAN": -1.26, "PBEsol": -1.51, "RPBE": -1.25}, {"member": "number 52 of a learned potential's 164 sites", "note": "The host has changed its form, which the added resistance includes. With the guests taken out again, r²SCAN relaxes it to 1.28 eV a repeat above the clean form, where it has 0.421 fΩ m² against the clean form's 0.414.", "r²SCAN": -0.88, "PBEsol": -1.06, "RPBE": -0.92}, {"member": "number 84 of a learned potential's 164 sites", "r²SCAN": -0.71, "PBEsol": -0.72, "RPBE": -0.64}, {"member": "number 116 of a learned potential's 164 sites", "r²SCAN": -0.37, "PBEsol": -0.44, "RPBE": -0.38}, {"member": "number 148 of a learned potential's 164 sites", "r²SCAN": -0.06, "PBEsol": -0.12, "RPBE": -0.07}], "agreement": {"margin": 0.1, "all methods": {"on_each_member's_sign": {"agree": 7, "disagree": 0, "too_close_to_tell": 1}, "on_each_pair's_order": {"agree": 27, "disagree": 0, "too_close_to_tell": 1}}, "PBEsol against r²SCAN": {"on_each_member's_sign": {"agree": 7, "disagree": 0, "too_close_to_tell": 1}, "on_each_pair's_order": {"agree": 28, "disagree": 0}, "mean_difference": -0.146, "mean_absolute_difference_as_percent_of_the_mean_size": 14.0, "mean_absolute_difference_in_changes_between_members_as_percent_of_their_mean_size": 13.3}, "RPBE against r²SCAN": {"on_each_member's_sign": {"agree": 7, "disagree": 0, "too_close_to_tell": 1}, "on_each_pair's_order": {"agree": 27, "disagree": 0, "too_close_to_tell": 1}, "mean_difference": 0.0375, "mean_absolute_difference_as_percent_of_the_mean_size": 5.0, "mean_absolute_difference_in_changes_between_members_as_percent_of_their_mean_size": 8.8}}}]}